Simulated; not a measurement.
{"formula": "Cs3Sr2US6", "space_group": "C2/m", "property": "band gap", "method": {"name": "HSE06, without phonons or spin–orbit coupling", "program": "dft", "known_error": "We have no test on such magnets, and in our tests on four magnetic dioxides of actinides HSE06 missed the measured gap by 0.3 eV on average."}, "notes": ["The least direct gap is taken within one spin.", "Spin–orbit coupling, which is left out, splits a partly filled f shell, and may change this gap markedly.", "Coordinates of k are in the reciprocal axes of the conventional cell.", "The remaining notes are on the crystal's structure and ground state.", "A partly filled 5f shell has several states in r²SCAN, and a calculation can end in one that is up to 0.1 eV per atom above the lowest, with another gap and another ranking of the magnetic orders.", "The ground state's moments on uranium are the spins alone, without the orbital moments that spin–orbit coupling brings. The real moments on uranium, and their order, may be quite different, or they may vanish.", "r²SCAN puts the filled 5f levels of uranium too high and the empty ones too low, so the real gap may be much wider than r²SCAN's.", "r²SCAN+rVV10 can choose the wrong magnetic order, or give one to a crystal that really has none."], "caution": "The crystal's structure or ground state is in some doubt; see the notes after the results.", "structure": {"cell": {"a": 7.372, "b": 12.737, "c": 8.339, "beta": 106.98}, "sites": [["Cs", "2a", 0, 0, 0], ["Cs", "4g", 0, 0.3241, 0], ["Sr", "4h", 0, 0.1658, 0.5], ["U", "2d", 0, 0.5, 0.5], ["S", "4i", 0.2667, 0, 0.691], ["S", "8j", 0.2112, 0.3508, 0.6862]], "relaxed_in": "r²SCAN+rVV10", "starting_structure": "a calculated one from the Alexandria database"}, "values": {"band_gap_eV": 2.83, "gap_type": "indirect", "valence_top_at": "zone-boundary point k = (0, 1, 0.5)", "conduction_bottom_at": "zone-boundary point k = (0, 0, 0.5)", "least_direct_gap_eV": 2.92, "least_direct_gap_at": "zone-boundary point k = (0.5, 0.5, 0)", "band_gap_with_spin_orbit_eV": null}, "ground_state": {"method": "r²SCAN+rVV10", "program": "dft", "energy_above_hull_meV_per_atom": 0, "band_gap_eV": 1.47, "band_gap_with_spin_orbit_eV": 1.24, "magnetic_order": "ferromagnetic", "kind_of_order_is_decided_in_this_method": false}, "notes_on_the_results": {"notes": ["Both edges belong to the majority spin.", "HSE06 with spin–orbit coupling isn't set up here for magnets. The change that the coupling makes in r²SCAN+rVV10 would leave a gap of 2.60 eV, but what it does to this partly filled shell there needn't hold in HSE06.", "The remaining notes are on the crystal's structure and ground state.", "The magnetic order is undecided, since the lowest states are too close to rank with confidence. The spins lie 7.4 Å or more apart and hardly couple, so they would be paramagnetic at all but the lowest temperatures."]}, "run_times": {"this_property": ["HSE06 single point with band energies, 2 runs (12 atoms, 3×3×3 k-mesh, bands at 7 k-points, spin-polarised): 3.9 to 4.9 min each on 16 vCPUs (AMD EPYC).", "PBEsol+U single point, 2 runs (12 atoms, 8 k-points, spin-polarised): 17 to 19 s each on 4 vCPUs (Intel Xeon).", "PBEsol+U search for the lowest filling of the orbitals (12 atoms, 8 k-points, spin-polarised, light settings): 2.4 min on 4 vCPUs (Intel Xeon).", "Together these used 2.6 vCPU-hours."]}}